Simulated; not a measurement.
{"formula": "Y2AgZn3Al4", "space_group": "P-4m2", "property": "orbital make-up of the electronic states", "method": {"name": "r²SCAN, with Löwdin's projections of the states", "program": "our DFT code", "known_error": "In our tests on 61 crystals, our DFT code and VASP agreed within 0.05 eV on a centre and 1 point on a share nine times in ten, but another choice of orbitals often changes a share by 10 to 60% of itself, and typically moves a centre by 0.1 eV, or by 0.3 for an early metal's d and 0.7 for a metal's p."}, "notes": ["Our DFT code projects the states on free atoms' orbitals, made orthogonal by Löwdin's method, and our own script averages over energy, so counts and shares are approximate.", "A shell's centre is the mean energy of the middle 80% of its filled states, over all its element's atoms, and its marks are the means around their 10% and 90% points. Its count includes its share of the bonds, so a formally empty shell has one too.", "In our tests against measurement (in arXiv:1505.05245 and arXiv:2007.11150), r²SCAN put the d states of Zn and Cd 1.6 to 3.2 eV too high.", "Energies are from the Fermi level, and states are counted down to −12 eV, or −17 for Y 4d, Zn 3d and Al 3p. A shell may have gaps between its marks, so its centre is a mean and needn't be a level. Weight in a distant band can pull a mark far out, and the centre too.", "Densities of states are of both spins, and are converged to about 5%, except beside narrow peaks and in dips. Those at the Fermi level are averaged over about 0.1 eV, so beside a steep edge they take in its tail.", "The rest of the states lies in shells that aren't named, such as most elements' outer s, or in no orbital, as between the atoms. Most metals' empty p shells aren't projected on, so their neighbours' counts and shares take in part of that weight.", "The d shell of Y is wide enough to take in part of the neighbours' states, so its weight in the filled states and at the Fermi level can be too high."], "values": {"filled_shells": {"Y 4d": {"electrons_per_atom": 2.3, "centre_eV": -2.04, "lower_mark_eV": -6.1, "upper_mark_eV": -0.3}, "Ag 4d": {"electrons_per_atom": 9.7, "centre_eV": -5.66, "lower_mark_eV": -6.5, "upper_mark_eV": -4.5}, "Zn 3d": {"electrons_per_atom": 9.9, "centre_eV": -7.75, "lower_mark_eV": -8.0, "upper_mark_eV": -7.4}, "Al 3p": {"electrons_per_atom": 2.8, "centre_eV": -2.99, "lower_mark_eV": -7.2, "upper_mark_eV": -0.7}}, "states_at_the_fermi_level_per_eV_per_atom": 0.33, "mean_states_per_eV_per_atom_in_ranges_from_the_fermi_level": {"−1.5 to 0 eV": 0.44, "−0.3 to 0 eV": 0.37, "0 to 0.3 eV": 0.3, "0 to 1.5 eV": 0.26}, "shares_at_the_fermi_level_percent": {"Y 4d": 44, "Al 3p": 36, "Ag 4d": 2, "Zn 3d": 1, "the rest": 16}, "states_at_the_fermi_level_per_eV_per_atom_of_its_element": {"Y 4d": 0.73, "Ag 4d": 0.064, "Zn 3d": 0.014, "Al 3p": 0.3}}, "structure": {"cell": {"a": 4.147, "c": 10.828}, "sites": [["Y", "2g", 0, 0.5, 0.2531], ["Ag", "1a", 0, 0, 0], ["Zn", "1b", 0.5, 0.5, 0], ["Zn", "2g", 0, 0.5, 0.6391], ["Al", "1c", 0.5, 0.5, 0.5], ["Al", "1d", 0, 0, 0.5], ["Al", "2g", 0, 0.5, 0.8627]], "relaxed_in": "r²SCAN", "starting_structure": "a calculated one from the Alexandria database"}, "ground_state": {"method": "r²SCAN", "program": "our DFT code", "energy_above_hull_meV_per_atom": 35, "magnetic_order": "none"}, "notes_on_the_results": {"notes": ["Within 1.5 eV of the Fermi level the density of states, per eV and atom and averaged over about 0.1 eV, is highest (0.52) at −1.30 eV. Within 1.5 eV of the Fermi level it is lowest (0.12) at +1.20 eV."]}, "run_times": {"this_property": ["Our DFT code, r²SCAN single point with density of states (10 atoms, 324 k-points, 1,536-point k-mesh for the density of states): 23 s on 16 vCPUs (AMD EPYC)."]}}